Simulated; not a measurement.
{"formula": "C15H12ClF2N3O3", "space_group": "P-1", "property": "electric field gradients and quadrupole couplings", "method": {"name": "r²SCAN+rVV10", "program": "dft", "known_error": "In our tests on 74 crystals, 83 quadrupole couplings of various elements lay typically 10% from the measured ones, and within 25% four times in five, though small ones can be far off."}, "notes": ["The gradients are for atoms at rest. Vzz is the tensor's principal value of largest size. A coupling is the size of eQVzz/h, for the isotope's tabulated quadrupole moment Q (Stone, IAEA, INDC(NDS)-0833, 2021). A site's number counts its element's sites in the structure's order.", "Our tests had no ²H, and no ¹⁴N in a molecule. Where water or a CH₃, NH₃ or NH₄ group turns, a measured coupling is an average, and can be far smaller."], "caution": "Some of these results are doubtful; see the notes after them.", "structure": {"cell": {"a": 8.503, "b": 9.258, "c": 9.911, "alpha": 115.69, "beta": 101.83, "gamma": 97.21}, "sites": [["C", "2i", 0.0259, 0.2781, 0.0028], ["C", "2i", 0.0994, 0.9689, 0.245], ["C", "2i", 0.1046, 0.2521, 0.7687], ["C", "2i", 0.1758, 0.5068, 0.2603], ["C", "2i", 0.2046, 0.4234, 0.8616], ["C", "2i", 0.2305, 0.503, 0.0261], ["C", "2i", 0.2384, 0.455, 0.6263], ["C", "2i", 0.2875, 0.5079, 0.8002], ["C", "2i", 0.3453, 0.0535, 0.8763], ["C", "2i", 0.3427, 0.913, 0.5638], ["C", "2i", 0.3533, 0.1264, 0.0356], ["C", "2i", 0.4147, 0.6537, 0.9027], ["C", "2i", 0.4285, 0.7199, 0.0662], ["C", "2i", 0.4527, 0.1276, 0.8249], ["C", "2i", 0.4712, 0.2671, 0.1449], ["H", "2i", 0.0584, 0.0461, 0.1939], ["H", "2i", 0.0937, 0.0194, 0.3646], ["H", "2i", 0.0968, 0.4286, 0.2877], ["H", "2i", 0.1516, 0.6293, 0.3046], ["H", "2i", 0.2255, 0.9613, 0.241], ["H", "2i", 0.2146, 0.9228, 0.5555], ["H", "2i", 0.2534, 0.9394, 0.7954], ["H", "2i", 0.2639, 0.0667, 0.0706], ["H", "2i", 0.3059, 0.5199, 0.3127], ["H", "2i", 0.3656, 0.8177, 0.5967], ["H", "2i", 0.3684, 0.8844, 0.4531], ["H", "2i", 0.4733, 0.3191, 0.2661], ["O", "2i", 0.0551, 0.7849, 0.9394], ["O", "2i", 0.1072, 0.1598, 0.6372], ["O", "2i", 0.4557, 0.0677, 0.6758], ["N", "2i", 0.0094, 0.1976, 0.8437], ["N", "2i", 0.1401, 0.4287, 0.0904], ["N", "2i", 0.3331, 0.6475, 0.1235], ["Cl", "2i", 0.3651, 0.3302, 0.5282], ["F", "2i", 0.0789, 0.3763, 0.5524], ["F", "2i", 0.256, 0.5904, 0.6047]], "relaxed_in": "r²SCAN+rVV10", "starting_structure": "a measured one from the Crystallography Open Database"}, "values": {"sites": {"C1": {"Vzz_1e21_V_per_m2": 1.99, "asymmetry": 0.88}, "C2": {"Vzz_1e21_V_per_m2": 4.02, "asymmetry": 0.26}, "C3": {"Vzz_1e21_V_per_m2": 2.88, "asymmetry": 0.75}, "C4": {"Vzz_1e21_V_per_m2": 3.9, "asymmetry": 0.2}, "C5": {"Vzz_1e21_V_per_m2": 1.34, "asymmetry": 0.23}, "C6": {"Vzz_1e21_V_per_m2": -1.97, "asymmetry": 0.7}, "C7": {"Vzz_1e21_V_per_m2": -3.46, "asymmetry": 0.42}, "C8": {"Vzz_1e21_V_per_m2": 2.32, "asymmetry": 0.92}, "C9": {"Vzz_1e21_V_per_m2": 2.2, "asymmetry": 0.13}, "C10": {"Vzz_1e21_V_per_m2": 4.89, "asymmetry": 0.14}, "C11": {"Vzz_1e21_V_per_m2": 3.26, "asymmetry": 0.16}, "C12": {"Vzz_1e21_V_per_m2": 2.2, "asymmetry": 0.42}, "C13": {"Vzz_1e21_V_per_m2": 1.98, "asymmetry": 0.85}, "C14": {"Vzz_1e21_V_per_m2": -3.18, "asymmetry": 0.1}, "C15": {"Vzz_1e21_V_per_m2": 2.03, "asymmetry": 0.61}, "H1": {"Vzz_1e21_V_per_m2": 2.68, "asymmetry": 0.08, "isotope": "2H", "quadrupole_coupling_size_MHz": 0.185, "highest_NQR_line_MHz": 0.143}, "H2": {"Vzz_1e21_V_per_m2": 2.69, "asymmetry": 0.06, "isotope": "2H", "quadrupole_coupling_size_MHz": 0.186, "highest_NQR_line_MHz": 0.142}, "H3": {"Vzz_1e21_V_per_m2": 2.78, "asymmetry": 0.06, "isotope": "2H", "quadrupole_coupling_size_MHz": 0.192, "highest_NQR_line_MHz": 0.147}, "H4": {"Vzz_1e21_V_per_m2": 2.82, "asymmetry": 0.09, "isotope": "2H", "quadrupole_coupling_size_MHz": 0.195, "highest_NQR_line_MHz": 0.15}, "H5": {"Vzz_1e21_V_per_m2": 2.75, "asymmetry": 0.08, "isotope": "2H", "quadrupole_coupling_size_MHz": 0.19, "highest_NQR_line_MHz": 0.146}, "H6": {"Vzz_1e21_V_per_m2": 2.62, "asymmetry": 0.08, "isotope": "2H", "quadrupole_coupling_size_MHz": 0.181, "highest_NQR_line_MHz": 0.139}, "H7": {"Vzz_1e21_V_per_m2": 2.89, "asymmetry": 0.08, "isotope": "2H", "quadrupole_coupling_size_MHz": 0.2, "highest_NQR_line_MHz": 0.154}, "H8": {"Vzz_1e21_V_per_m2": 2.84, "asymmetry": 0.05, "isotope": "2H", "quadrupole_coupling_size_MHz": 0.196, "highest_NQR_line_MHz": 0.149}, "H9": {"Vzz_1e21_V_per_m2": 2.76, "asymmetry": 0.09, "isotope": "2H", "quadrupole_coupling_size_MHz": 0.191, "highest_NQR_line_MHz": 0.147}, "H10": {"Vzz_1e21_V_per_m2": 2.74, "asymmetry": 0.09, "isotope": "2H", "quadrupole_coupling_size_MHz": 0.189, "highest_NQR_line_MHz": 0.146}, "H11": {"Vzz_1e21_V_per_m2": 2.66, "asymmetry": 0.1, "isotope": "2H", "quadrupole_coupling_size_MHz": 0.184, "highest_NQR_line_MHz": 0.142}, "H12": {"Vzz_1e21_V_per_m2": 2.92, "asymmetry": 0.09, "isotope": "2H", "quadrupole_coupling_size_MHz": 0.202, "highest_NQR_line_MHz": 0.156}, "O1": {"Vzz_1e21_V_per_m2": -14.4, "asymmetry": 0.35, "isotope": "17O", "quadrupole_coupling_size_MHz": 8.92, "highest_NQR_line_MHz": 2.62}, "O2": {"Vzz_1e21_V_per_m2": -15.7, "asymmetry": 0.14, "isotope": "17O", "quadrupole_coupling_size_MHz": 9.69, "highest_NQR_line_MHz": 2.9}, "O3": {"Vzz_1e21_V_per_m2": 17.2, "asymmetry": 0.59, "isotope": "17O", "quadrupole_coupling_size_MHz": 10.6, "highest_NQR_line_MHz": 3.01}, "N1": {"Vzz_1e21_V_per_m2": -7.21, "asymmetry": 0.11, "isotope": "14N", "quadrupole_coupling_size_MHz": 3.56, "highest_NQR_line_MHz": 2.77}, "N2": {"Vzz_1e21_V_per_m2": -8.2, "asymmetry": 0.05, "isotope": "14N", "quadrupole_coupling_size_MHz": 4.05, "highest_NQR_line_MHz": 3.09}, "N3": {"Vzz_1e21_V_per_m2": -9.25, "asymmetry": 0.04, "isotope": "14N", "quadrupole_coupling_size_MHz": 4.57, "highest_NQR_line_MHz": 3.47}, "Cl": {"Vzz_1e21_V_per_m2": 36.3, "asymmetry": 0.03, "Vzz_axis": "towards a neighbouring C", "isotope": "35Cl", "quadrupole_coupling_size_MHz": 71.8, "highest_NQR_line_MHz": 35.9}, "F1": {"Vzz_1e21_V_per_m2": 28.9, "asymmetry": 0.06}, "F2": {"Vzz_1e21_V_per_m2": 28.4, "asymmetry": 0.06}}}, "ground_state": {"method": "r²SCAN+rVV10", "program": "dft", "energy_above_hull_meV_per_atom": 287, "magnetic_order": "none"}, "notes_on_the_results": {"notes": ["By Löwdin's projections, Cl's p orbital along the axis of Vzz holds 1.27 electrons, and the two across it 1.93 each on average. These counts move charge from anions to cations, so they compare only between sites with like neighbours, and to about 0.03 electron. In our tests such counts followed large changes of a gradient, but not always those of about 10%.", "Where the asymmetry is near 1, Vzz's sign and axis say little.", "The remaining notes are on the crystal's structure and ground state.", "In our tests on crystals of molecules, so narrow a gap in r²SCAN+rVV10 was typically 25 to 40% narrower than HSE06's, which may itself be too narrow."]}, "run_times": {"this_property": ["r²SCAN+rVV10 single point with electric field gradients (72 atoms, 64 k-points): 76 s on 16 vCPUs (Intel Xeon).", "r²SCAN+rVV10 single point (72 atoms, 64 k-points): 78 s on 16 vCPUs (Intel Xeon).", "Together these used 41 vCPU-minutes."]}}